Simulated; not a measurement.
{"formula": "Ti4ON3", "space_group": "Pm-3m", "property": "dilute substitutional solute", "of": {"solute": "Al"}, "method": {"name": "r²SCAN supercell, relaxed in a fixed cell and corrected for its strain", "program": "dft", "known_error": "In pure non-magnetic metals, plain r²SCAN missed 22 measured heats of solution by 0.13 eV on average and up to 0.5, 32 changes of volume by 0.6 Å³ and up to 3.8, with transition metals' the worst, and 18 bindings with a vacancy by 0.07 eV and up to 0.2, and all three heats at saturation were 0.3 to 0.7 eV too high; no compound was checked."}, "notes": ["One atom of Al took the place of one of Ti or N or O in a supercell of 72 atoms that repeats every 9.5 Å, and the atoms were relaxed in the fixed cell. Each of four unlike sites was calculated.", "No site between the atoms was calculated. Each relaxation kept its starting symmetry, so a lower form with less would have been missed. Zero-point motion and the entropy of vibrations are left out.", "An element's sites are numbered in the order in which the structure lists them."], "structure": {"cell": {"a": 4.238}, "sites": [["Ti", "1a", 0, 0, 0], ["Ti", "3c", 0, 0.5, 0.5], ["O", "1b", 0.5, 0.5, 0.5], ["N", "3d", 0.5, 0, 0]], "relaxed_in": "r²SCAN", "starting_structure": "an ordered model of a disordered alloy, made by putting other elements into a structure from the Materials Project or the Crystallography Open Database and relaxing it with the learned potential PET-OMat"}, "values": {"replaces": "Ti", "site": ["Ti", "3c", 0, 0.5, 0.5], "heat_of_solution_from_its_element_eV": 0.29, "chemical_potential_of_the_replaced_atom_for_that_heat_from_its_element_eV": -1.0, "heat_of_solution_at_saturation_eV": 1.64, "change_of_volume_Å3_per_solute_atom": -2.0}, "ground_state": {"method": "r²SCAN", "program": "dft", "energy_above_hull_meV_per_atom": 59, "magnetic_order": "none"}, "notes_on_the_results": {"notes": ["Its heat of solution on Ti2 is 0.29 eV, counted from fcc Al (space group Fm-3m). That is for the growth of the host that favours the solute most, with a chemical potential, counted from the element at 0 K, of −1.00 eV for Ti, in equilibrium with solid TiN from the Materials Project and solid Ti₂O₃ from the Materials Project. It would be 0.59 eV on Ti1, 6.01 eV on N and 6.37 eV on O, in the growth that favours each. So those differences aren't site preferences. In a growth in which the host is poorest in Ti, the Al prefers the site of Ti2 to that of N by 5.75 eV. In a growth in which the host is poorest in N, the Al prefers the site of Ti2 to that of N by 5.68 eV. In a growth in which the host is poorest in O, the Al prefers the site of Ti2 to that of N by 5.68 eV. At saturation the heat on Ti2 is 1.64 eV, with chemical potentials, counted from the elements at 0 K, of −1.31 eV for Al and −0.97 eV for Ti, in equilibrium with solid TiN from the Materials Project, solid Al₂O₃ from the Materials Project and solid Ti₆N₅ from Alexandria. That heat depends on how stable solid Ti₆N₅ really is, for which only a predicted structure was used. The higher that is, the less dissolves. The host lies 59 meV per atom above its competing phases, which set the chemical potentials. Its own atoms' are on average that much higher, and one element's may be several times that, which would shift the heats.", "Relaxing moves the nearest atoms: 2 O by 0.15 Å inwards on average; 4 N by 0.10 Å inwards on average. By the cell's stress and the host's bulk modulus, each atom of Al would shrink the crystal by 2.0 Å³, or 21% of a mean atom's volume. No moment was put on the solute."]}, "run_times": {"this_property": ["Choice of a supercell: 2 s on 16 vCPUs (Intel Xeon).", "r²SCAN single point, 11 runs: from 21 s (8 atoms, 1,944 k-points) to 3.7 min (72 atoms, 6×6×6 k-mesh) on 16 vCPUs (AMD EPYC), summing to 13 min.", "r²SCAN relaxation in a fixed cell, 8 runs (72 atoms, 3×3×3 k-mesh): from 17 s (4 steps) to 65 s (7 steps) on 16 vCPUs (AMD EPYC), summing to 4.7 min.", "Together these used 4.8 vCPU-hours.", "Its runs, timed or not, include those on the perfect crystal, but not any shared ones behind its elements' energies and its competing phases."]}}